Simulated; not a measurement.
{"formula": "LaBiO4", "space_group": "C2/c", "property": "Seebeck coefficient against doping and temperature", "of": {"carriers": "holes"}, "method": {"name": "Boltzmann equation at a constant relaxation time, on HSE06's bands with spin–orbit coupling", "program": "The DFT code and BoltzTraP2 26.3.1", "known_error": "In our only tests with gaps over 1 eV in r²SCAN, on three oxides and TiCoSb, whose gaps reach 2.2 eV, it fell short of all 14 measured coefficients, typically by a third. Our tests had bands that were fitted to HSE06's levels at fewer k-points."}, "notes": ["Each mass is that of one parabolic band with as many holes and the same conductivity or Seebeck coefficient.", "The values without an axis are for grains of all orientations side by side. In so low a symmetry the axes are the conductivity's principal ones, which are found anew at each doping and temperature.", "While one sign of carrier conducts, the coefficient depends on how the relaxation time changes with energy, and not on its length. The second set of values has scattering in proportion to the density of states, which in doped crystals missed measurements by more, nearly always falling short, and sometimes had the wrong sign.", "Doping only moves the Fermi level in the static crystal's bands, which is crude at 10²¹ per cm³. Phonon drag and polarons are left out, and whether the crystal can be so doped or so heated isn't calculated.", "The remaining notes are on the crystal's structure and ground state.", "The gap in r²SCAN is typically 20 to 30% too narrow, by our tests."], "caution": "Some of these results are doubtful; see the notes after them.", "structure": {"cell": {"a": 7.433, "b": 11.575, "c": 5.333, "beta": 128.98}, "sites": [["La", "4e", 0, 0.139, 0.25], ["Bi", "4e", 0, 0.5952, 0.25], ["O", "8f", 0.159, 0.2882, 0.6624], ["O", "8f", 0.2306, 0.4706, 0.2215]], "relaxed_in": "r²SCAN", "starting_structure": "a calculated one from the Open Quantum Materials Database"}, "values": {"net_doping_per_cm3": [1e+18, 1e+19, 1e+20, 1e+21], "seebeck_coefficient_microvolt_per_K": {"300 K": [726, 528, 332, 154], "600 K": [830, 632, 434, 242], "900 K": [883, 685, 487, 291]}, "seebeck_coefficient_with_scattering_by_density_of_states_microvolt_per_K": {"300 K": [651, 453, 257, 76], "600 K": [761, 563, 366, 176], "900 K": [831, 633, 435, 242]}, "seebeck_coefficient_by_axis_microvolt_per_K": {"best conducting": {"300 K": [715, 516, 334, 156], "600 K": [826, 628, 430, 238], "900 K": [880, 682, 484, 289]}, "second": {"300 K": [728, 530, 321, 143], "600 K": [821, 623, 425, 234], "900 K": [876, 678, 480, 300]}, "third": {"300 K": [739, 541, 344, 163], "600 K": [845, 646, 449, 256], "900 K": [895, 696, 498, 284]}}, "conductivity_over_relaxation_time_1e18_per_ohm_m_s": {"300 K": [0.0082, 0.082, 0.8, 6.6], "600 K": [0.0045, 0.045, 0.45, 4.1], "900 K": [0.0033, 0.033, 0.33, 3.2]}, "conductivity_over_relaxation_time_by_axis_1e18_per_ohm_m_s": {"best conducting": {"300 K": [0.009, 0.09, 0.88, 7.3], "600 K": [0.0049, 0.049, 0.49, 4.5], "900 K": [0.0036, 0.036, 0.35, 3.4]}, "second": {"300 K": [0.009, 0.09, 0.88, 6.8], "600 K": [0.0046, 0.046, 0.45, 4.1], "900 K": [0.0033, 0.032, 0.32, 3.1]}, "third": {"300 K": [0.0067, 0.067, 0.66, 5.7], "600 K": [0.0041, 0.041, 0.41, 3.8], "900 K": [0.0032, 0.032, 0.32, 3.1]}}, "fermi_level_below_the_valence_band_top_eV": {"300 K": [-0.16, -0.1, -0.04, 0.03], "600 K": [-0.39, -0.27, -0.15, -0.02], "900 K": [-0.64, -0.46, -0.28, -0.1]}, "conductivity_mass_in_electron_masses": {"300 K": [3.4, 3.4, 3.5, 4.3], "600 K": [6.2, 6.2, 6.3, 6.8], "900 K": [8.4, 8.4, 8.5, 8.8]}, "seebeck_mass_in_electron_masses": {"300 K": [6.1, 6.1, 6.1, 6.3], "600 K": [6.8, 6.8, 6.8, 6.8], "900 K": [6.8, 6.8, 6.8, 6.8]}, "highest_power_factor_over_relaxation_time_1e10_W_per_m_K2_s": {"300 K": 16, "600 K": 24, "900 K": 27}, "doping_at_that_power_factor_per_cm3": {"300 K": 8e+20, "600 K": 1e+21, "900 K": 1e+21}, "seebeck_coefficient_at_that_power_factor_microvolt_per_K": {"300 K": 170, "600 K": 242, "900 K": 291}, "gap_of_these_bands_eV": 2.49}, "ground_state": {"method": "r²SCAN", "program": "dft", "energy_above_hull_meV_per_atom": 18, "magnetic_order": "none"}, "notes_on_the_results": {"notes": ["HSE06's levels were calculated at every k-point. A rough fit to them, from r²SCAN's bands, served only to choose the first of those k-points.", "The bands have a gap of 2.49 eV, against a gap of 1.48 eV in r²SCAN with spin–orbit coupling. HSE06 places f bands only roughly, so these results would be unreliable if the narrow f bands of La lay near a band edge, which this calculation doesn't tell.", "Within 0.3 eV of their top, the valence bands have maxima at a point near k = (0.62, 0, −0.6) (2 valleys), at Γ (one valley, 0.01 eV lower), at a point near k = (0.12, 1, −0.2) (2 valleys, 0.09 eV lower), at a point near k = (0.08, 0.99, 0.13) (2 valleys, 0.16 eV lower) and further off at other points. Here k is in the reciprocal axes of the conventional cell. Valleys with a barrier of under 15 meV between them count as one. Where two bands cross, the interpolation can make the crossing look like a valley.", "The sums count the calculated bands' states within 1.2 eV of the band edges, with BoltzTraP2's limit on the Fermi function's argument (fd._FD_XMAX) set to 60. For the second set, our script finds the mean squared velocity at each energy in bins of 0.005 meV, on up to eight randomly shifted k-meshes.", "BoltzTraP2 interpolated the bands from 212 k-points that symmetry leaves distinct, and misses further points near the edges by about 2 meV. As a check, the sums were repeated with those further points in the interpolation, with other random shifts. That changes the given tables of Seebeck coefficients and conductivities by 5% or less, with a coefficient's size taken as at least 86 μV/K and at most 500.", "The highest power factor is sought among the dopings of 10¹⁷ to 10²¹ per cm³ that give the coefficient the carriers' own sign, and leave the Fermi level within 0.5 eV of the gap. At 600 and 900 K it is still rising at one of those limits.", "The remaining notes are on the crystal's structure and ground state.", "The crystal lies 18 meV per atom above another structure of this formula, one from our own calculations in space group P2_1/c."]}, "run_times": {"this_property": ["r²SCAN+SOC single point with band energies, 6 runs (12 atoms, 48 k-points): from 11 s (bands at 10 k-points) to 33 s (bands at 129 k-points) on 16 vCPUs (AMD EPYC), summing to 1.8 min.", "Gaussian-process model of a hybrid's correction to the bands, 4 runs: 2 to 3 s each on 4 vCPUs (AMD EPYC), summing to 10 s.", "HSE06+SOC single point with band energies, 6 runs (12 atoms, 3×3×3 k-mesh, light settings): from 1.8 min (bands at 13 k-points) to 15 min (bands at 122 k-points) on 16 vCPUs, summing to 39 min.", "BoltzTraP2, band interpolation and Boltzmann transport, 2 runs (12 atoms, 14 bands): 32 s (248 irreducible k-points) and 42 s (212 irreducible k-points) on 4 vCPUs (AMD EPYC).", "BoltzTraP2, band interpolation and search for valleys (12 atoms, 14 bands, 212 irreducible k-points): 6 s on 4 vCPUs (AMD EPYC).", "Together these used 11 vCPU-hours."]}}